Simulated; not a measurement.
{"series": "on bare Rh(111): first SiMe₃L dissociates at its bond to L; and in this step the two parts join again and leave", "what_changes": "the ligand L", "about": "These values are gathered from the members' own records, and the series may have further members that aren't given here. A pair of members is compared in the methods that have both. The methods disagree on it if two put it in opposite orders, each by more than any stated margin, and it's otherwise too close to tell if one is within that margin. Signs are counted likewise. A percentage is null where the mean size is within the margin. Agreement between methods doesn't show that they're right.", "quantities": [{"quantity": "the reaction energy, in eV", "methods_and_checks": ["Plane-wave PAW DFT on slabs in the DFT code, with no zero-point terms. A learned potential proposed the structures, r²SCAN+rVV10 converged them, and any other method is a single point on those. This sort of step hasn't been checked against measurements. Where 17 of our saddles' energies from the gas were set against experiments, mostly for small molecules on silicon and metals, r²SCAN+rVV10 was off by 0.38 eV on average (70% of their mean size), and too low in 16. On the same structures the error was 0.30 eV (55%) in rev-vdW-DF2, 0.28 eV (51%) in RPBE. The methods' agreement is therefore also counted without them."], "members": [{"member": "Cl", "note": "Its own record lists a doubt.", "r²SCAN+rVV10": 1.88, "rev-vdW-DF2": 1.51, "RPBE": -0.05}, {"member": "F", "note": "Its own record lists a doubt.", "r²SCAN+rVV10": 0.11, "rev-vdW-DF2": -0.29, "RPBE": -1.83}], "agreement": {"margin": 0.03, "rev-vdW-DF2 against r²SCAN+rVV10": {"on_each_member's_sign": {"agree": 1, "disagree": 1}, "on_each_pair's_order": {"agree": 1, "disagree": 0}, "mean_difference": -0.385, "mean_absolute_difference_as_percent_of_the_mean_size": 38.7, "mean_absolute_difference_in_changes_between_members_as_percent_of_their_mean_size": 1.7}, "RPBE against r²SCAN+rVV10": {"on_each_member's_sign": {"agree": 0, "disagree": 2}, "on_each_pair's_order": {"agree": 1, "disagree": 0}, "mean_difference": -1.94, "mean_absolute_difference_as_percent_of_the_mean_size": 194.5, "mean_absolute_difference_in_changes_between_members_as_percent_of_their_mean_size": 0.6}}}]}